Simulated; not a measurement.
{"formula": "Ba2SrCaPt", "space_group": "P4/mmm", "property": "relaxed structure and formation energy", "method": {"name": "r²SCAN", "program": "our DFT code", "known_error": "On alloys and other crystals with few anions or none in our tests, it missed measured formation enthalpies by 0.05 eV per atom and volumes by 1.5% on average. Its competing phases and elements may have used any of our builds. Put on one zero, their energies agreed within 0.13 meV per atom in nine of ten, but about one magnetic run in fifty ended in another state."}, "notes": ["A learned potential took the relaxation's first steps, and DFT finished it. No distortion of lower symmetry was looked for, except any that an order of spins or orbitals brings, so the crystal may be unstable against one.", "The values with spin–orbit coupling rest on a further run, with no atom moved. All the others leave it out. In our tests on six compounds, our DFT code and VASP differed by 0.01 eV per atom on average in the coupling's effect on the formation energy.", "The hull is built from a list of measured and predicted phases of these elements, in the same method. Most of those were relaxed by a learned potential and then loosely by DFT, which in a few left the potential's cell as it was.", "In our tests the cohesive energies of 22 transition metals missed by 0.4 eV per atom on average, and a compound carries its elements' errors in proportion.", "The states at the Fermi level are averaged over about 0.1 eV.", "The formation energy is relative to bcc Ba, fcc Sr (ferromagnetic in r²SCAN, unlike the real metal; the moments lower that metal by about 8 meV per Sr atom), fcc Ca and fcc Pt.", "Our list of phases has no other structure of this formula, so none was compared."], "structure": {"cell": {"a": 6.242, "c": 6.084}, "sites": [["Ba", "2e", 0, 0.5, 0.5], ["Sr", "1a", 0, 0, 0], ["Ca", "1c", 0.5, 0.5, 0], ["Pt", "1b", 0, 0, 0.5]], "relaxed_in": "r²SCAN", "before_relaxation": {"source": "a calculated one from the Alexandria database", "space_group": "P4/mmm", "cell": {"a": 6.276, "c": 6.06}, "sites": [["Ba", "2e", 0, 0.5, 0.5], ["Sr", "1a", 0, 0, 0], ["Ca", "1c", 0.5, 0.5, 0], ["Pt", "1b", 0, 0, 0.5]]}}, "values": {"formation_energy_eV_per_atom": -0.425, "energy_above_hull_meV_per_atom": 67, "cohesive_energy_eV_per_atom": 3.15, "band_gap_eV": 0.0, "states_at_fermi_level_per_eV_per_atom": 0.66, "unenhanced_sommerfeld_coefficient_mJ_per_K2_per_mol_of_atoms": 1.55, "density_g_per_cm3": 4.18, "volume_Å3_per_atom": 47.41, "magnetic_order": "none", "formation_energy_with_spin_orbit_eV_per_atom": -0.395, "band_gap_with_spin_orbit_eV": 0.0, "states_at_fermi_level_with_spin_orbit_per_eV_per_atom": 0.68, "dimensions_of_bonding": 3, "is_polar": false, "nearest_neighbours_Å": {"Sr–Pt": 3.04, "Ba–Pt": 3.12, "Ba–Ca": 4.36}, "neighbours": {"Ba": "2 Pt at 3.12 Å (180° apart), 4 Sr at 4.36 Å and 4 Ca at 4.36 Å", "Sr": "2 Pt at 3.04 Å (180° apart), 8 Ba at 4.36 Å and 4 Ca at 4.41 Å", "Ca": "8 Ba at 4.36 Å and 4 Sr at 4.41 Å [cuboctahedron]", "Pt": "2 Sr at 3.04 Å and 4 Ba at 3.12 Å"}, "lowest_mixture_of_other_formulas": [{"formula": "Ba3Pt", "space_group": "R-3", "share_of_atoms": 0.339, "formation_energy_eV_per_atom": -0.579, "structure_is_from": "our own calculations"}, {"formula": "Ca7Pt3", "space_group": "Pnma", "share_of_atoms": 0.286, "formation_energy_eV_per_atom": -0.769, "structure_is_by_analogy": true}, {"formula": "Sr6Pt", "space_group": "Pnma", "share_of_atoms": 0.207, "formation_energy_eV_per_atom": -0.349, "structure_is_from": "Alexandria"}, {"formula": "Ba13Sr2", "space_group": "P-1", "share_of_atoms": 0.168, "formation_energy_eV_per_atom": -0.022, "structure_is_from": "Alexandria"}], "energy_above_that_mixture_meV_per_atom": 67}, "notes_on_the_results": {"notes": ["No lower state came from starting with parallel or opposed spins. The first, coarse run had moments, which died in the relaxation."]}, "run_times": {"relaxation_and_ground_state": ["The learned potential PET-MAD, first guess at the structure, which DFT may not use (5 atoms): 9 s on 4 vCPUs (AMD EPYC).", "Our DFT code, r²SCAN single point, 8 runs: from 11 s (5 atoms, 36 k-points, spin-polarised) to 38 s (10 atoms, 64 k-points, spin-polarised, light settings) on 4 vCPUs (Intel Xeon), summing to 3.6 min.", "Our DFT code, r²SCAN relaxation, 2 runs (5 atoms, 150 k-points, spin-polarised, 5 steps): 29 to 41 s each on 4 vCPUs (Intel Xeon).", "Our DFT code, r²SCAN relaxation (5 atoms, 360 k-points, 4 steps): 15 s on 16 vCPUs (Intel Xeon).", "Our DFT code, r²SCAN single point with band energies (5 atoms, 200 k-points, bands at 100 k-points): 20 s on 4 vCPUs (Intel Xeon).", "Our DFT code, r²SCAN single point with density of states (5 atoms, 5×5×5 k-mesh, 10×10×10 k-mesh for the density of states): 16 s on 4 vCPUs (Intel Xeon).", "Our DFT code, r²SCAN+SOC single point with density of states (5 atoms, 5×5×5 k-mesh, 10×10×10 k-mesh for the density of states): 20 s on 16 vCPUs (AMD EPYC).", "Together these used 32 vCPU-minutes."]}}